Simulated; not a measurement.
{"formula": "AgGaTe2", "space_group": "I-42d", "property": "effective masses", "method": {"name": "r²SCAN+rVV10 without spin–orbit coupling or phonons, as the bare bands' conductivity masses, averaged over each edge's carriers at 300 K", "program": "The DFT code and BoltzTraP2 26.3.1", "known_error": "In our tests against HSE06 with spin–orbit coupling, r²SCAN's mean masses were 8% off for the electrons of 12 semiconductors and 13% off for the holes of nine, which were mostly too light."}, "notes": ["A carrier's mass is the harmonic mean over directions.", "The distance to the next band is the least at one k-point, among the states within 0.1 eV of the edge.", "Spin–orbit coupling on its heavy atoms can change the masses markedly.", "The remaining notes are on the crystal's structure and ground state.", "r²SCAN+rVV10 puts Cu's and Ag's filled d levels too high, so such a compound's gap is typically 0.6 to 1.1 eV too narrow, and can close.", "With spin–orbit coupling a gap in r²SCAN+rVV10 is usually too narrow, so it needn't be nearer the real one than the gap without."], "caution": "The crystal's structure or ground state is in some doubt; see the notes after the results.", "structure": {"cell": {"a": 6.327, "c": 12.05}, "sites": [["Ag", "4a", 0, 0, 0], ["Ga", "4b", 0, 0, 0.5], ["Te", "8d", 0.2684, 0.25, 0.125]], "relaxed_in": "r²SCAN+rVV10", "starting_structure": "a measured one from the Crystallography Open Database"}, "values": {"electron_mass_mₑ": 0.093, "electron_masses_by_direction_mₑ": {"in the ab plane": 0.097, "along c": 0.085}, "electron_density_of_states_mass_mₑ": 0.086, "effective_density_of_conduction_states_at_300_K_per_cm3": 6.3e+17, "conduction_bottom_at": "Γ", "distance_to_the_next_conduction_band_eV": 1.27, "hole_mass_mₑ": 0.39, "hole_masses_by_direction_mₑ": {"in the ab plane": 0.52, "along c": 0.26}, "hole_density_of_states_mass_mₑ": 0.43, "effective_density_of_valence_states_at_300_K_per_cm3": 7e+18, "valence_top_at": "Γ", "distance_to_the_next_valence_band_eV": 0.11}, "ground_state": {"method": "r²SCAN+rVV10", "program": "dft", "energy_above_hull_meV_per_atom": 0, "magnetic_order": "none"}, "notes_on_the_results": {"notes": ["The remaining notes are on the crystal's structure and ground state.", "Learned potentials relaxed some other structures of this formula and put them higher, and DFT didn't calculate them, so one may still be lower."]}, "run_times": {"this_property": ["r²SCAN+rVV10 single point with band energies (8 atoms, 5×5×5 k-mesh, bands at 30 k-points): 26 s on 4 vCPUs (AMD EPYC).", "r²SCAN+rVV10 single point with band energies, 5 runs (8 atoms, 5×5×5 k-mesh): from 19 s (bands at 112 k-points) to 53 s (bands at 320 k-points) on 16 vCPUs (Intel Xeon), summing to 3.1 min.", "BoltzTraP2, band interpolation and Boltzmann transport (8 atoms, 4 bands, 565 irreducible k-points): 14 s on 4 vCPUs (AMD EPYC).", "Together these used 52 vCPU-minutes."]}}